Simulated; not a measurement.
{"series": "dissociative adsorption, as the cover of the other sites changes (reaction: AsH₂C(CH₃)₃(g) → AsHC(CH₃)₃* + H*; crystal: Si; face: (001)-2×1 with rebonded SB steps; at the two atoms of the upper terrace's last dimer (bare Si and bare Si))", "what_changes": "the cover of the other sites", "about": "These values are gathered from the members' own records, and the series may have further members that aren't given here. A pair of members is compared in the methods that have both. The methods disagree on it if two put it in opposite orders, each by more than any stated margin, and it's otherwise too close to tell if one is within that margin. Signs are counted likewise. A percentage is null where the mean size is within the margin. Agreement between methods doesn't show that they're right.", "quantities": [{"quantity": "the barrier from the lowest earlier minimum on the surface to the saddle, in eV", "methods_and_checks": [{"for": ["H"], "about": "Plane-wave PAW DFT on slabs in the DFT code, with no zero-point terms. A learned potential proposed the structures, r²SCAN+rVV10 converged them, and any other method is a single point on those. This sort of step missed our check against measurements. Against 3 measured activation energies of hydrides' and HCl's sticking on Si(001) and Ge(001), with zero-point terms added and the lowest of our mechanisms for each, r²SCAN+rVV10 was off by 0.33 eV on average (98% of their mean size), and too low in each. On the same structures the error was 0.26 eV (77%) in HSE06-D3(BJ), 0.21 eV (62%) in rev-vdW-DF2, 0.19 eV (57%) in RPBE. An apparent activation energy of sticking is only a rough measure of the saddle's energy from the gas. RPBE has no dispersion term, so can put a state that dispersion binds, as it does a large adsorbed molecule, far too high. The methods' agreement is therefore also counted without it. A value “on a cluster” is a hybrid's on the slab, corrected to the named method on a cluster that is cut from it, and so isn't independent of that hybrid's."}, {"for": ["none"], "about": "Plane-wave PAW DFT on slabs in the DFT code, with no zero-point terms. A learned potential proposed the structures, r²SCAN+rVV10 converged them, and any other method is a single point on those. This sort of step missed our check against measurements. Against 3 measured activation energies of hydrides' and HCl's sticking on Si(001) and Ge(001), with zero-point terms added and the lowest of our mechanisms for each, r²SCAN+rVV10 was off by 0.33 eV on average (98% of their mean size), and too low in each. On the same structures the error was 0.26 eV (77%) in HSE06-D3(BJ), 0.21 eV (62%) in rev-vdW-DF2, 0.19 eV (57%) in RPBE. An apparent activation energy of sticking is only a rough measure of the saddle's energy from the gas. RPBE has no dispersion term, so can put a state that dispersion binds, as it does a large adsorbed molecule, far too high. The methods' agreement is therefore also counted without it."}], "members": [{"member": "H", "r²SCAN+rVV10": 0.47, "HSE06-D3(BJ)": 0.54, "rev-vdW-DF2": 0.45, "RPBE": 0.37, "ωB97M-V on a cluster": 0.76}, {"member": "none", "note": "Its own record lists a doubt. In one of its states a bare dimer is flat, and the methods disagree on what that costs.", "r²SCAN+rVV10": 0.85, "HSE06-D3(BJ)": 0.93, "rev-vdW-DF2": 0.75, "RPBE": 0.64}], "agreement": {"margin": 0.03, "all methods but RPBE and ωB97M-V on a cluster": {"on_each_member's_sign": {"agree": 2, "disagree": 0}, "on_each_pair's_order": {"agree": 1, "disagree": 0}}, "all methods": {"on_each_member's_sign": {"agree": 2, "disagree": 0}, "on_each_pair's_order": {"agree": 1, "disagree": 0}}, "HSE06-D3(BJ) against r²SCAN+rVV10": {"on_each_member's_sign": {"agree": 2, "disagree": 0}, "on_each_pair's_order": {"agree": 1, "disagree": 0}, "mean_difference": 0.075, "mean_absolute_difference_as_percent_of_the_mean_size": 11.4, "mean_absolute_difference_in_changes_between_members_as_percent_of_their_mean_size": 2.6}, "rev-vdW-DF2 against r²SCAN+rVV10": {"on_each_member's_sign": {"agree": 2, "disagree": 0}, "on_each_pair's_order": {"agree": 1, "disagree": 0}, "mean_difference": -0.06, "mean_absolute_difference_as_percent_of_the_mean_size": 9.1, "mean_absolute_difference_in_changes_between_members_as_percent_of_their_mean_size": 21.1}, "RPBE against r²SCAN+rVV10": {"on_each_member's_sign": {"agree": 2, "disagree": 0}, "on_each_pair's_order": {"agree": 1, "disagree": 0}, "mean_difference": -0.155, "mean_absolute_difference_as_percent_of_the_mean_size": 23.5, "mean_absolute_difference_in_changes_between_members_as_percent_of_their_mean_size": 28.9}}}, {"quantity": "the largest rise on the whole way from the reactants to the products, any desorption included, in eV", "methods_and_checks": [{"for": ["H"], "about": "Plane-wave PAW DFT on slabs in the DFT code, with no zero-point terms. A learned potential proposed the structures, r²SCAN+rVV10 converged them, and any other method is a single point on those. This sort of step missed our check against measurements. Against 3 measured activation energies of hydrides' and HCl's sticking on Si(001) and Ge(001), with zero-point terms added and the lowest of our mechanisms for each, r²SCAN+rVV10 was off by 0.33 eV on average (98% of their mean size), and too low in each. On the same structures the error was 0.26 eV (77%) in HSE06-D3(BJ), 0.21 eV (62%) in rev-vdW-DF2, 0.19 eV (57%) in RPBE. An apparent activation energy of sticking is only a rough measure of the saddle's energy from the gas. RPBE has no dispersion term, so can put a state that dispersion binds, as it does a large adsorbed molecule, far too high. The methods' agreement is therefore also counted without it. A value “on a cluster” is a hybrid's on the slab, corrected to the named method on a cluster that is cut from it, and so isn't independent of that hybrid's."}, {"for": ["none"], "about": "Plane-wave PAW DFT on slabs in the DFT code, with no zero-point terms. A learned potential proposed the structures, r²SCAN+rVV10 converged them, and any other method is a single point on those. This sort of step missed our check against measurements. Against 3 measured activation energies of hydrides' and HCl's sticking on Si(001) and Ge(001), with zero-point terms added and the lowest of our mechanisms for each, r²SCAN+rVV10 was off by 0.33 eV on average (98% of their mean size), and too low in each. On the same structures the error was 0.26 eV (77%) in HSE06-D3(BJ), 0.21 eV (62%) in rev-vdW-DF2, 0.19 eV (57%) in RPBE. An apparent activation energy of sticking is only a rough measure of the saddle's energy from the gas. RPBE has no dispersion term, so can put a state that dispersion binds, as it does a large adsorbed molecule, far too high. The methods' agreement is therefore also counted without it."}], "members": [{"member": "H", "r²SCAN+rVV10": 0.47, "HSE06-D3(BJ)": 0.54, "rev-vdW-DF2": 0.45, "RPBE": 0.37, "ωB97M-V on a cluster": 0.76}, {"member": "none", "note": "Its own record lists a doubt. In one of its states a bare dimer is flat, and the methods disagree on what that costs.", "r²SCAN+rVV10": 0.85, "HSE06-D3(BJ)": 0.93, "rev-vdW-DF2": 0.75, "RPBE": 0.64}], "agreement": {"margin": 0.03, "all methods but RPBE and ωB97M-V on a cluster": {"on_each_member's_sign": {"agree": 2, "disagree": 0}, "on_each_pair's_order": {"agree": 1, "disagree": 0}}, "all methods": {"on_each_member's_sign": {"agree": 2, "disagree": 0}, "on_each_pair's_order": {"agree": 1, "disagree": 0}}, "HSE06-D3(BJ) against r²SCAN+rVV10": {"on_each_member's_sign": {"agree": 2, "disagree": 0}, "on_each_pair's_order": {"agree": 1, "disagree": 0}, "mean_difference": 0.075, "mean_absolute_difference_as_percent_of_the_mean_size": 11.4, "mean_absolute_difference_in_changes_between_members_as_percent_of_their_mean_size": 2.6}, "rev-vdW-DF2 against r²SCAN+rVV10": {"on_each_member's_sign": {"agree": 2, "disagree": 0}, "on_each_pair's_order": {"agree": 1, "disagree": 0}, "mean_difference": -0.06, "mean_absolute_difference_as_percent_of_the_mean_size": 9.1, "mean_absolute_difference_in_changes_between_members_as_percent_of_their_mean_size": 21.1}, "RPBE against r²SCAN+rVV10": {"on_each_member's_sign": {"agree": 2, "disagree": 0}, "on_each_pair's_order": {"agree": 1, "disagree": 0}, "mean_difference": -0.155, "mean_absolute_difference_as_percent_of_the_mean_size": 23.5, "mean_absolute_difference_in_changes_between_members_as_percent_of_their_mean_size": 28.9}}}, {"quantity": "the saddle's energy from the gas, in eV", "methods_and_checks": [{"for": ["H"], "about": "Plane-wave PAW DFT on slabs in the DFT code, with no zero-point terms. A learned potential proposed the structures, r²SCAN+rVV10 converged them, and any other method is a single point on those. This sort of step missed our check against measurements. Against 3 measured activation energies of hydrides' and HCl's sticking on Si(001) and Ge(001), with zero-point terms added and the lowest of our mechanisms for each, r²SCAN+rVV10 was off by 0.33 eV on average (98% of their mean size), and too low in each. On the same structures the error was 0.26 eV (77%) in HSE06-D3(BJ), 0.21 eV (62%) in rev-vdW-DF2, 0.19 eV (57%) in RPBE. An apparent activation energy of sticking is only a rough measure of the saddle's energy from the gas. RPBE has no dispersion term, so can put a state that dispersion binds, as it does a large adsorbed molecule, far too high. The methods' agreement is therefore also counted without it. A value “on a cluster” is a hybrid's on the slab, corrected to the named method on a cluster that is cut from it, and so isn't independent of that hybrid's."}, {"for": ["none"], "about": "Plane-wave PAW DFT on slabs in the DFT code, with no zero-point terms. A learned potential proposed the structures, r²SCAN+rVV10 converged them, and any other method is a single point on those. This sort of step missed our check against measurements. Against 3 measured activation energies of hydrides' and HCl's sticking on Si(001) and Ge(001), with zero-point terms added and the lowest of our mechanisms for each, r²SCAN+rVV10 was off by 0.33 eV on average (98% of their mean size), and too low in each. On the same structures the error was 0.26 eV (77%) in HSE06-D3(BJ), 0.21 eV (62%) in rev-vdW-DF2, 0.19 eV (57%) in RPBE. An apparent activation energy of sticking is only a rough measure of the saddle's energy from the gas. RPBE has no dispersion term, so can put a state that dispersion binds, as it does a large adsorbed molecule, far too high. The methods' agreement is therefore also counted without it."}], "members": [{"member": "H", "r²SCAN+rVV10": -0.71, "HSE06-D3(BJ)": -0.86, "rev-vdW-DF2": -0.62, "RPBE": -0.02, "ωB97M-V on a cluster": -0.55}, {"member": "none", "note": "Its own record lists a doubt. In one of its states a bare dimer is flat, and the methods disagree on what that costs.", "r²SCAN+rVV10": -0.79, "HSE06-D3(BJ)": -0.99, "rev-vdW-DF2": -0.68, "RPBE": -0.09}], "agreement": {"margin": 0.03, "all methods but RPBE and ωB97M-V on a cluster": {"on_each_member's_sign": {"agree": 2, "disagree": 0}, "on_each_pair's_order": {"agree": 1, "disagree": 0}}, "all methods": {"on_each_member's_sign": {"agree": 1, "disagree": 0, "too_close_to_tell": 1}, "on_each_pair's_order": {"agree": 1, "disagree": 0}}, "HSE06-D3(BJ) against r²SCAN+rVV10": {"on_each_member's_sign": {"agree": 2, "disagree": 0}, "on_each_pair's_order": {"agree": 1, "disagree": 0}, "mean_difference": -0.175, "mean_absolute_difference_as_percent_of_the_mean_size": 23.3, "mean_absolute_difference_in_changes_between_members_as_percent_of_their_mean_size": 62.5}, "rev-vdW-DF2 against r²SCAN+rVV10": {"on_each_member's_sign": {"agree": 2, "disagree": 0}, "on_each_pair's_order": {"agree": 1, "disagree": 0}, "mean_difference": 0.1, "mean_absolute_difference_as_percent_of_the_mean_size": 13.3, "mean_absolute_difference_in_changes_between_members_as_percent_of_their_mean_size": 25.0}, "RPBE against r²SCAN+rVV10": {"on_each_member's_sign": {"agree": 1, "disagree": 0, "too_close_to_tell": 1}, "on_each_pair's_order": {"agree": 1, "disagree": 0}, "mean_difference": 0.695, "mean_absolute_difference_as_percent_of_the_mean_size": 92.7, "mean_absolute_difference_in_changes_between_members_as_percent_of_their_mean_size": 12.5}}}, {"quantity": "the adsorption energy, in eV", "methods_and_checks": [{"for": ["H"], "about": "Plane-wave PAW DFT on slabs in the DFT code, with no zero-point terms. A learned potential proposed the structures, r²SCAN+rVV10 converged them, and any other method is a single point on those. This sort of step missed our check against measurements. Against 3 measured activation energies of hydrides' and HCl's sticking on Si(001) and Ge(001), with zero-point terms added and the lowest of our mechanisms for each, r²SCAN+rVV10 was off by 0.33 eV on average (98% of their mean size), and too low in each. On the same structures the error was 0.26 eV (77%) in HSE06-D3(BJ), 0.21 eV (62%) in rev-vdW-DF2, 0.19 eV (57%) in RPBE. An apparent activation energy of sticking is only a rough measure of the saddle's energy from the gas. RPBE has no dispersion term, so can put a state that dispersion binds, as it does a large adsorbed molecule, far too high. The methods' agreement is therefore also counted without it. A value “on a cluster” is a hybrid's on the slab, corrected to the named method on a cluster that is cut from it, and so isn't independent of that hybrid's."}, {"for": ["none"], "about": "Plane-wave PAW DFT on slabs in the DFT code, with no zero-point terms. A learned potential proposed the structures, r²SCAN+rVV10 converged them, and any other method is a single point on those. This sort of step missed our check against measurements. Against 3 measured activation energies of hydrides' and HCl's sticking on Si(001) and Ge(001), with zero-point terms added and the lowest of our mechanisms for each, r²SCAN+rVV10 was off by 0.33 eV on average (98% of their mean size), and too low in each. On the same structures the error was 0.26 eV (77%) in HSE06-D3(BJ), 0.21 eV (62%) in rev-vdW-DF2, 0.19 eV (57%) in RPBE. An apparent activation energy of sticking is only a rough measure of the saddle's energy from the gas. RPBE has no dispersion term, so can put a state that dispersion binds, as it does a large adsorbed molecule, far too high. The methods' agreement is therefore also counted without it."}], "members": [{"member": "H", "r²SCAN+rVV10": -1.18, "HSE06-D3(BJ)": -1.4, "rev-vdW-DF2": -1.08, "RPBE": -0.39, "ωB97M-V on a cluster": -1.31}, {"member": "none", "note": "Its own record lists a doubt. In one of its states a bare dimer is flat, and the methods disagree on what that costs.", "r²SCAN+rVV10": -1.64, "HSE06-D3(BJ)": -1.91, "rev-vdW-DF2": -1.44, "RPBE": -0.72}], "agreement": {"margin": 0.03, "all methods but RPBE and ωB97M-V on a cluster": {"on_each_member's_sign": {"agree": 2, "disagree": 0}, "on_each_pair's_order": {"agree": 1, "disagree": 0}}, "all methods": {"on_each_member's_sign": {"agree": 2, "disagree": 0}, "on_each_pair's_order": {"agree": 1, "disagree": 0}}, "HSE06-D3(BJ) against r²SCAN+rVV10": {"on_each_member's_sign": {"agree": 2, "disagree": 0}, "on_each_pair's_order": {"agree": 1, "disagree": 0}, "mean_difference": -0.245, "mean_absolute_difference_as_percent_of_the_mean_size": 17.4, "mean_absolute_difference_in_changes_between_members_as_percent_of_their_mean_size": 10.9}, "rev-vdW-DF2 against r²SCAN+rVV10": {"on_each_member's_sign": {"agree": 2, "disagree": 0}, "on_each_pair's_order": {"agree": 1, "disagree": 0}, "mean_difference": 0.15, "mean_absolute_difference_as_percent_of_the_mean_size": 10.6, "mean_absolute_difference_in_changes_between_members_as_percent_of_their_mean_size": 21.7}, "RPBE against r²SCAN+rVV10": {"on_each_member's_sign": {"agree": 2, "disagree": 0}, "on_each_pair's_order": {"agree": 1, "disagree": 0}, "mean_difference": 0.855, "mean_absolute_difference_as_percent_of_the_mean_size": 60.6, "mean_absolute_difference_in_changes_between_members_as_percent_of_their_mean_size": 28.3}}}, {"quantity": "the reaction energy, in eV", "methods_and_checks": [{"for": ["H"], "about": "Plane-wave PAW DFT on slabs in the DFT code, with no zero-point terms. A learned potential proposed the structures, r²SCAN+rVV10 converged them, and any other method is a single point on those. This sort of step missed our check against measurements. Against 3 measured activation energies of hydrides' and HCl's sticking on Si(001) and Ge(001), with zero-point terms added and the lowest of our mechanisms for each, r²SCAN+rVV10 was off by 0.33 eV on average (98% of their mean size), and too low in each. On the same structures the error was 0.26 eV (77%) in HSE06-D3(BJ), 0.21 eV (62%) in rev-vdW-DF2, 0.19 eV (57%) in RPBE. An apparent activation energy of sticking is only a rough measure of the saddle's energy from the gas. RPBE has no dispersion term, so can put a state that dispersion binds, as it does a large adsorbed molecule, far too high. The methods' agreement is therefore also counted without it. A value “on a cluster” is a hybrid's on the slab, corrected to the named method on a cluster that is cut from it, and so isn't independent of that hybrid's."}, {"for": ["none"], "about": "Plane-wave PAW DFT on slabs in the DFT code, with no zero-point terms. A learned potential proposed the structures, r²SCAN+rVV10 converged them, and any other method is a single point on those. This sort of step missed our check against measurements. Against 3 measured activation energies of hydrides' and HCl's sticking on Si(001) and Ge(001), with zero-point terms added and the lowest of our mechanisms for each, r²SCAN+rVV10 was off by 0.33 eV on average (98% of their mean size), and too low in each. On the same structures the error was 0.26 eV (77%) in HSE06-D3(BJ), 0.21 eV (62%) in rev-vdW-DF2, 0.19 eV (57%) in RPBE. An apparent activation energy of sticking is only a rough measure of the saddle's energy from the gas. RPBE has no dispersion term, so can put a state that dispersion binds, as it does a large adsorbed molecule, far too high. The methods' agreement is therefore also counted without it."}], "members": [{"member": "H", "r²SCAN+rVV10": -2.71, "HSE06-D3(BJ)": -2.84, "rev-vdW-DF2": -2.52, "RPBE": -1.79}, {"member": "none", "note": "Its own record lists a doubt. In one of its states a bare dimer is flat, and the methods disagree on what that costs.", "r²SCAN+rVV10": -2.59, "HSE06-D3(BJ)": -2.76, "rev-vdW-DF2": -2.37, "RPBE": -1.65}], "agreement": {"margin": 0.03, "all methods but RPBE": {"on_each_member's_sign": {"agree": 2, "disagree": 0}, "on_each_pair's_order": {"agree": 1, "disagree": 0}}, "all methods": {"on_each_member's_sign": {"agree": 2, "disagree": 0}, "on_each_pair's_order": {"agree": 1, "disagree": 0}}, "HSE06-D3(BJ) against r²SCAN+rVV10": {"on_each_member's_sign": {"agree": 2, "disagree": 0}, "on_each_pair's_order": {"agree": 1, "disagree": 0}, "mean_difference": -0.15, "mean_absolute_difference_as_percent_of_the_mean_size": 5.7, "mean_absolute_difference_in_changes_between_members_as_percent_of_their_mean_size": 33.3}, "rev-vdW-DF2 against r²SCAN+rVV10": {"on_each_member's_sign": {"agree": 2, "disagree": 0}, "on_each_pair's_order": {"agree": 1, "disagree": 0}, "mean_difference": 0.205, "mean_absolute_difference_as_percent_of_the_mean_size": 7.7, "mean_absolute_difference_in_changes_between_members_as_percent_of_their_mean_size": 25.0}, "RPBE against r²SCAN+rVV10": {"on_each_member's_sign": {"agree": 2, "disagree": 0}, "on_each_pair's_order": {"agree": 1, "disagree": 0}, "mean_difference": 0.93, "mean_absolute_difference_as_percent_of_the_mean_size": 35.1, "mean_absolute_difference_in_changes_between_members_as_percent_of_their_mean_size": 16.7}}}]}